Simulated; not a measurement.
{"formula": "BaGdCuTeSe2", "space_group": "Cmcm", "property": "band gap", "method": {"name": "HSE06, without phonons or spin–orbit coupling, but for the values that name the coupling", "program": "dft", "known_error": "In our tests on 80 compounds of Cu or Ag, HSE06 missed the measured gap by 0.35 eV on average, and was usually too narrow."}, "notes": ["Whether the gap is direct is judged in the zone of the magnetic cell, which is twice as large as the crystal's primitive cell and folds its bands.", "That is with the moments along c, and is only an estimate, since a magnet's band edges may be other states in the two methods.", "The remaining notes are on the crystal's structure and ground state.", "r²SCAN+rVV10 can choose the wrong magnetic order, or give one to a crystal that really has none."], "values": {"band_gap_eV": 1.48, "gap_type": "indirect", "least_direct_gap_eV": 1.68, "band_gap_with_spin_orbit_eV": 1.39}, "structure": {"cell": {"a": 4.234, "b": 14.369, "c": 11.212}, "sites": [["Ba", "4c", 0, 0.2319, 0.25], ["Gd", "4a", 0, 0, 0], ["Cu", "4c", 0, 0.5288, 0.25], ["Te", "4c", 0, 0.9192, 0.25], ["Se", "8f", 0, 0.3725, 0.5701]], "relaxed_in": "r²SCAN+rVV10", "starting_structure": "a calculated one from the Open Quantum Materials Database"}, "ground_state": {"method": "r²SCAN+rVV10", "program": "dft", "energy_above_hull_meV_per_atom": 31, "band_gap_eV": 1.05, "band_gap_with_spin_orbit_eV": 0.96, "magnetic_order": "antiferromagnetic"}, "notes_on_the_results": {"notes": ["The gap with spin–orbit coupling is HSE06's, less the 0.09 eV that the coupling takes from the gap in r²SCAN+rVV10 on this structure."]}, "run_times": {"this_property": ["HSE06 single point with band energies (24 atoms, 12 k-points, bands at 3 k-points, spin-polarised): 1.9 min on 32 vCPUs (Intel Xeon).", "PBEsol+U single point (24 atoms, 4 k-points, spin-polarised): 37 s on 4 vCPUs (Intel Xeon).", "HSE06 single point (24 atoms, 12 k-points, spin-polarised): 81 s on 32 vCPUs (Intel Xeon).", "Together these used 1.7 vCPU-hours."]}}